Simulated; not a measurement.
{"formula": "Nb3SBrCl6", "space_group": "P3m1", "property": "electric field gradients and quadrupole couplings", "method": {"name": "r²SCAN+rVV10", "program": "dft", "known_error": "In our tests on 74 crystals, 83 quadrupole couplings of various elements lay typically 10% from the measured ones, and within 25% four times in five, though small ones can be far off."}, "notes": ["The gradients are for atoms at rest. Vzz is the tensor's principal value of largest size. A coupling is the size of eQVzz/h, for the isotope's tabulated quadrupole moment Q (Stone, IAEA, INDC(NDS)-0833, 2021). A site's number counts its element's sites in the structure's order."], "caution": "The crystal's structure or ground state is in some doubt; see the notes after the results.", "structure": {"cell": {"a": 6.861, "c": 6.086}, "sites": [["Nb", "3d", 0.1375, 0.8625, 0], ["S", "1a", 0, 0, 0.287], ["Br", "1b", "1/3", "2/3", 0.7493], ["Cl", "3d", 0.5002, 0.4998, 0.2174], ["Cl", "3d", 0.8326, 0.1674, 0.7439]], "relaxed_in": "r²SCAN+rVV10", "starting_structure": "a calculated one from the Open Quantum Materials Database"}, "values": {"sites": {"Nb": {"Vzz_1e21_V_per_m2": -9.9, "asymmetry": 0.06, "isotope": "93Nb", "quadrupole_coupling_size_MHz": 76.6, "highest_NQR_line_MHz": 12.8}, "S": {"Vzz_1e21_V_per_m2": -1.88, "asymmetry": 0.0, "isotope": "33S", "quadrupole_coupling_size_MHz": 3.16, "highest_NQR_line_MHz": 1.58}, "Br": {"Vzz_1e21_V_per_m2": -2.9, "asymmetry": 0.0, "isotope": "79Br", "quadrupole_coupling_size_MHz": 21.7, "highest_NQR_line_MHz": 10.8}, "Cl1": {"Vzz_1e21_V_per_m2": 8.37, "asymmetry": 0.75, "Vzz_axis": "at right angles to c", "isotope": "35Cl", "quadrupole_coupling_size_MHz": 16.5, "highest_NQR_line_MHz": 9.01}, "Cl2": {"Vzz_1e21_V_per_m2": -5.39, "asymmetry": 0.29, "Vzz_axis": "at 89° to its shortest bond (to Nb)", "isotope": "35Cl", "quadrupole_coupling_size_MHz": 10.7, "highest_NQR_line_MHz": 5.4}}}, "ground_state": {"method": "r²SCAN+rVV10", "program": "dft", "energy_above_hull_meV_per_atom": 0, "magnetic_order": "none"}, "notes_on_the_results": {"notes": ["By Löwdin's projections, Cl1's p orbital along the axis of Vzz holds 1.70 electrons, and the two across it 1.85 each on average; Cl2's p orbital along the axis of Vzz holds 1.80 electrons, and the two across it 1.72 each on average. These counts move charge from anions to cations, so they compare only between sites with like neighbours, and to about 0.03 electron. In our tests an imbalance of under 0.2 electron followed the gradient poorly.", "The remaining notes are on the crystal's structure and ground state.", "At its size, the gap in r²SCAN+rVV10 is typically 20 to 40% too narrow, by our tests, and can be under half the real one."]}, "run_times": {"this_property": ["r²SCAN+rVV10 single point with electric field gradients (11 atoms, 180 k-points): 35 s on 4 vCPUs (Intel Xeon).", "r²SCAN+rVV10 single point (11 atoms, 180 k-points): 39 s on 4 vCPUs (Intel Xeon).", "Together these used 4.9 vCPU-minutes."]}}